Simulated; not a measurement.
{"formula": "DyMgSn", "space_group": "I4/mmm", "property": "phonon-limited electrical resistivity", "method": {"name": "Harmonic phonons and their coupling to the electrons by linear response in r²SCAN, without spin–orbit coupling, and then the Boltzmann equation, whose result our own script scales to the converged plasma energy", "program": "our DFT code", "known_error": "In our tests it gave 0.35 to 1.6 times the measured resistivities of 37 compounds, and typically 0.85 times, but no crystal in those tests has 4f moments."}, "notes": ["The mesh of phonons stands for a supercell 12 Å wide. The electrons' smearing of 0.4 eV, with which the phonons were calculated, can hide a weak charge-density wave. For the sums over the Fermi surface, the phonons and their coupling were interpolated onto a much denser mesh.", "The resistivity that is given without an axis is the inverse of the conductivity's mean over directions, the mean free path is a mean too, and the plasma energy a root mean square.", "The 4f moments of Dy, which would scatter the carriers too, are left out.", "In our tests on 20 superconductors, λ in r²SCAN was typically 1.5 times the value inferred from experiment.", "The remaining notes are on the crystal's structure and ground state.", "Dy is calculated as trivalent, with its 4f electrons held in the core, so their moment and levels are left out. Its PAW file is pslibrary's, regenerated with an added f projector that was set by agreement with VASP.", "The ground state's values with spin–orbit coupling are our DFT code's without it, plus the changes that VASP finds in r²SCAN, since our DFT code can't add it with our PAW files that hold 4f electrons in the core."], "caution": "Some of these results are doubtful; see the notes after them.", "structure": {"cell": {"a": 4.382, "c": 15.848}, "sites": [["Dy", "4e", 0, 0, 0.1662], ["Mg", "4c", 0, 0.5, 0], ["Sn", "4e", 0, 0, 0.3637]], "relaxed_in": "r²SCAN", "starting_structure": "a calculated one from the Materials Project"}, "values": {"resistivity_300K_microohm_cm": 25, "resistivity_by_axis_300K_microohm_cm": {"a": 20, "c": 51}, "resistivity_rise_300K_percent_per_K": 0.35, "resistivity_77K_microohm_cm": 4.5, "resistivity_of_8nm_wire_along_best_of_three_axes_300K_microohm_cm": 43, "current_weighted_mean_free_path_300K_nm": 11, "drude_lifetime_300K_fs": 19, "electronic_thermal_conductivity_by_wiedemann_franz_300K_W_per_m_K": 29, "plasma_energy_eV": 3.2, "plasma_energy_by_axis_eV": {"a": 3.6, "c": 2.2}, "root_mean_square_fermi_speed_1e6_m_per_s": 0.53, "states_of_both_spins_at_fermi_level_per_eV_per_atom": 0.35, "electron_phonon_coupling_lambda": 0.21, "transport_electron_phonon_coupling": 0.22, "phonon_energy_below_which_half_of_the_transport_coupling_lies_meV": 15, "phonon_energy_below_which_half_of_the_resistivity_at_77K_lies_meV": 14}, "ground_state": {"method": "r²SCAN", "program": "our DFT code", "energy_above_hull_meV_per_atom": 0, "magnetic_order_without_4f_moments": "none"}, "notes_on_the_results": {"notes": ["The density of states is averaged over much less than 0.1 eV, and a mean over that range differs from it.", "In μΩ cm, the resistivity is 1207 times the transport coupling, λ_tr, over the square of the plasma energy in eV, times 0.97 for how fully 300 K excites the phonons, and times 0.99 for the rest: the current favours the states that scatter least, and the bands change within kT of the Fermi level. The rise with temperature and the value at 77 K are by Ziman's formula, which at 77 K lay 10 to 80% above the full Boltzmann equation in our tests.", "The wire is a square one along a, the best of three directions at right angles, whose walls scatter every electron diffusely. Wires in other directions may differ: in our two tests on cubic metals, they gave up to 7% more in NiAl, and about twice as much in ReO₃.", "The mean free path isn't scaled to the converged plasma energy, and its convergence with the mesh for the Fermi surface wasn't checked. With an eighth of the points on the mesh for the Fermi surface, the resistivity comes out 8% lower, and changes by up to 8% along single directions, and the wire's differs by 18%. That is usually mostly the coarser mesh's own error, and no error bar. The full mesh's density of states is within 3% of the converged one. The phonons' own mesh wasn't refined. The phonons were calculated directly at none of the wavevectors that would double the primitive cell, so an instability there could be missed.", "The remaining notes are on the crystal's structure and ground state.", "Learned potentials relaxed some other structures of this formula and put them higher, and DFT didn't calculate them, so one may still be lower."]}, "run_times": {"this_property": ["Our DFT code, r²SCAN single point, 2 runs (6 atoms): 5 s (64 k-points) and 13 s (576 k-points) on 4 vCPUs (Intel Xeon).", "Our DFT code, r²SCAN relaxation (6 atoms, 243 k-points, 2 steps): 6 s on 4 vCPUs (AMD EPYC 9R45).", "Our DFT code, r²SCAN DFPT electron–phonon coupling with its ground state, Boltzmann resistivity and Eliashberg equations (6 atoms, 243 k-points, 9-point q-mesh, 4,608-point fine k- and q-mesh): 21 min on 16 vCPUs (AMD EPYC).", "Together these used 5.6 vCPU-hours."]}}